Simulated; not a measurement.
{"formula": "Cs2Cu2AuBr6", "space_group": "C2/m", "property": "Mössbauer parameters", "of": {"nucleus": "197Au"}, "method": {"name": "r²SCAN+rVV10", "program": "dft", "known_error": "Those of linear gold(I) were 11 to 38% too small, and those of square-planar gold(III) up to 1.9 mm/s off, most of all where the measured one is near zero."}, "notes": ["Spin–orbit coupling is left out, which can move the gradients at and beside Au. In our tests it moved some heavy elements' by next to nothing, and Bi's in Bi₂Se₃ by over half.", "The line was fitted to shifts from −1.47 to +2.45 mm/s, so one outside that range may be further off.", "The remaining notes are on the crystal's structure and ground state.", "r²SCAN binds monovalent Cu in halides too weakly against divalent Cu and the metal, by 0.3 to 0.5 eV for each Cu atom in our tests against measurement. So it makes the real CuCl, CuBr and CuI unstable, and halides with less Cu too stable."], "structure": {"cell": {"a": 14.069, "b": 7.344, "c": 7.311, "beta": 114.79}, "sites": [["Cs", "4i", 0.2247, 0, 0.7134], ["Cu", "4i", 0.4369, 0, 0.3086], ["Au", "2a", 0, 0, 0], ["Br", "4i", 0.2593, 0, 0.2303], ["Br", "8j", 0.0339, 0.2487, 0.2757]], "relaxed_in": "r²SCAN+rVV10", "starting_structure": "a calculated one from the Alexandria database"}, "values": {"sites": {"Au": {"isomer_shift_mm_per_s": null, "quadrupole_splitting_mm_per_s": 1.35, "Vzz_1e21_V_per_m2": 12.7, "asymmetry": 0.06, "Vzz_axis": "at 83° to its shortest bond (to Br)"}}}, "ground_state": {"method": "r²SCAN+rVV10", "program": "dft", "energy_above_hull_meV_per_atom": 85, "magnetic_order": "none"}, "notes_on_the_results": {"notes": ["The parameters are for atoms at rest. Velocities are for the γ ray of 77.3 keV. The splitting has the sign of eQVzz, for the ground level's tabulated quadrupole moment Q of +547 mb (Stone, IAEA, INDC(NDS)-0833, 2021).", "At Au the isomer shift comes out as −2.79 mm/s.", "By Löwdin's projections in the DFT code, Au's d orbitals hold 9.65 electrons, and dxy + dx²−y² − (dxz + dyz)/2 − dz² is −0.21, with z along the axis of Vzz. These counts move charge from anions to cations, so they compare only between sites with like neighbours, and to about 0.03 electron. A positive imbalance makes Vzz more positive, but uneven p orbitals, which aren't counted, often outweigh it.", "The isomer shift is against a source in Pt, from the density at the nucleus by a straight line that is fitted to the measured shifts of 12 sites. It misses those by nearly a fifth of their range, so the shift isn't given as a value.", "The remaining notes are on the crystal's structure and ground state.", "The ground state's Fermi level lies about 0.6 eV below a gap of about 0.3 eV, with 1 hole between them for every 11 atoms."]}, "run_times": {"this_property": ["r²SCAN+rVV10 single point with electric field gradients (11 atoms, 576 k-points): 2.1 min on 4 vCPUs (Intel Xeon).", "r²SCAN+rVV10 single point with electric field gradients on a coarser k-mesh as a check (11 atoms, 280 k-points): 64 s on 4 vCPUs (Intel Xeon).", "r²SCAN+rVV10 single point (11 atoms, 280 k-points): 37 s on 16 vCPUs (Intel Xeon).", "Together these used 22 vCPU-minutes."]}}